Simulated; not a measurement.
{"formula": "Hf6AuGa", "space_group": "Pm-3", "property": "magnetic moments under pressure", "method": {"name": "r²SCAN, from cells of slightly less and more volume with the shape and atoms relaxed, at 0 K", "program": "dft", "known_error": "In our tests of r²SCAN on three strongly magnetic metals, the net moment's fall with pressure was within 12% of the measured one in two of them, but three times too small in YFe₂, and in 29 crystals whose d ln m/d ln V was 1 or more, another meta-GGA found no magnetic order in half, and typically differed by a factor of two in the rest."}, "notes": ["The values leave out spin–orbit coupling."], "caution": "Some of these results are doubtful; see the notes after them.", "values": {"log_moment_slope_with_log_volume": null, "hydrostatic_bulk_modulus_GPa": 123}, "structure": {"cell": {"a": 5.434}, "sites": [["Hf", "6f", 0.2487, 0, 0.5], ["Au", "1a", 0, 0, 0], ["Ga", "1b", 0.5, 0.5, 0.5]], "relaxed_in": "r²SCAN", "starting_structure": "a guess, made by putting other elements into a known structure and scaling its cell"}, "ground_state": {"method": "r²SCAN", "program": "dft", "energy_above_hull_meV_per_atom": 82, "magnetic_order": "ferromagnetic", "kind_of_order_is_decided_in_this_method": false}, "notes_on_the_results": {"notes": ["With 2% less and more volume (steps of 0.02 in ln V), and the shape and atoms relaxed, in the same magnetic order, the pressure changes by +2.54 and −2.37 GPa, which is a bulk modulus of 123 GPa.", "The integral of the spin density's size, which is 0.06 μB per atom, changes by −27.27% when squeezed and by +13.84% when stretched. Those make no single slope, as where the spin state changes. The squeezed side alone gives a d ln m/d ln V of 13.63 and the stretched side 6.92, and neither counts as a result.", "The remaining notes are on the crystal's structure and ground state.", "The magnetic order is undecided, since the lowest states are too close to rank with confidence. DFT often gives a metal weak moments that the real one lacks, so this one's may not be real."]}, "run_times": {"this_property": ["r²SCAN relaxation in a fixed cell, 3 runs (8 atoms, 9×9×9 k-mesh, spin-polarised): from 13 s (1 step) to 22 s (3 steps) on 16 vCPUs (AMD EPYC), summing to 54 s."]}}